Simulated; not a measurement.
{"material": "amorphous SiO₂/largely crystalline HfO₂ with an oxide layer of 75% Nb and 25% Ta", "family": "dipole layers between amorphous silica and largely crystalline hafnia", "design": {"dopant": "Ta", "codopant": "Nb", "share": 75}, "added_cations_1e14_per_cm2": {"Nb": 5.44, "Ta": 1.81}, "method": "Learned potentials made this structure. NEP89 quenched the two films, and PET-MAD relaxed them, and then, with every mass set to 25 u, melted the middle of the stack at 5000 K, held it at 3200 K for 4.5 ps, cooled it to 1400 K in 9 ps and then to 100 K, and relaxed it. r²SCAN at 500 eV (PAW, Γ point, dipole correction) then relaxed it for up to 12 steps, towards 0.12 eV/Å. Atoms tagged 0 stayed where the potentials put them, and those tagged 2 moved as one body. The undoped stacks' and crystalline oxides' values were calculated beforehand in the DFT code, with the same PAW files. A threshold shift is the vacuum step of a blank, which is the same stack with a layer of HfO₂, less this stack's.", "check_against_measurements": "This method missed its check: for six elements, differences between mean shifts were 0.32 V off, where 0.25 was allowed and predicting no change gives 0.44. That supports a large change's direction, and not its size. The other quantities are unchecked. No measured shift was compared for Nb.", "limits": "There is no silicon channel, gate metal or fixed charge, and the layer was put at the interface by hand. The potentials have no explicit long-range electrostatics. PET-MAD's energies favour large dipoles more than r²SCAN's do, so it probably exaggerates differences between layers. The slab's free faces can set its gap. The melt's height is fixed by an assumed volume for each oxide, which the added thickness mostly repeats.", "note": "This is one small glass. Its step scatters from glass to glass by 0.6 to 1.2 V, depending on the layer, so only the mean of many is a prediction. A state's shares are as the DFT code divides it among the atoms, and another division would give other shares.", "zero_of_the_shifts": "The blank only adds HfO₂ to HfO₂, which should shift nothing, yet its vacuum step lies 0.26 ± 0.05 V from that of the stack with no layer, for an unknown cause. So the zero of these shifts is unsure by about that much, and those from the blank were mostly more negative than the measured ones.", "threshold_shift_of_all_cells_V": {"mean": -0.292, "standard_error": 0.065, "cells": 128, "mean_from_the_stack_with_no_layer": -0.027}, "r2SCAN": {"vacuum_step_hafnia_less_silica_eV": -0.674, "slab_gap_eV": 3.047, "highest_filled_state_shares": {"O": 0.96, "Si": 0.0, "Hf": 0.04, "Nb": 0.0, "Ta": 0.0}, "lowest_empty_state_shares": {"O": 0.31, "Si": 0.01, "Hf": 0.03, "Nb": 0.63, "Ta": 0.01}, "threshold_shift_V": -0.242, "largest_force_left_eV_per_angstrom": 0.097, "dopants": {"Nb": {"effective_coordination_number": 4.71, "oxygen_bond_angstrom": 1.913, "share_of_its_oxygens_on_Si": 0.2, "share_of_its_oxygens_on_Hf": 0.6}, "Ta": {"effective_coordination_number": 4.61, "oxygen_bond_angstrom": 1.907, "share_of_its_oxygens_on_Si": 0.12, "share_of_its_oxygens_on_Hf": 0.5}}, "Si_O_Si_bridges": 44, "oxygens_on_one_Si": 8, "O_O_bonds": 0}, "structure_from_the_learned_potentials": {"cell_angstrom": [10.5, 10.5, 30.0], "elements": "O O O O O O O O O O Si O O Si O Si O Si Si Si O O Si O Si Si O O O O O O O O O Si Si Si Si O O O O Si Si Si Si O O O O O O Si O Si Si Si O Si Si O O O Si O O O O O O O O O Hf O O Hf O O O O Hf Hf O Hf Hf O O O O O O O Hf Hf Hf O O O Hf O O O O Hf O O O O O Hf Hf O O O O Hf O O O Hf Hf O O Hf Hf O O O Hf O Hf O O Hf Hf O Hf O Hf O O O O Nb Nb O O O Nb O O Nb O O Ta O O Nb O O O O Ta O O O O Nb O O", "tags": "1111110101100110011011001100011111101000000011001010110101000101010000002122121222221111211211111221122111122212122222112121221122222111112122111111111111111111111111111111", "positions_angstrom": [[2.099, 5.203, 12.355], [4.167, 6.654, 12.907], [9.482, 10.217, 10.972], [1.348, 0.481, 10.003], [0.064, 5.212, 10.778], [8.18, 1.602, 16.752], [4.453, 9.65, 6.87], [0.791, 0.228, 12.738], [8.537, 1.467, 6.421], [8.528, 6.654, 11.176], [3.656, 5.393, 12.01], [7.376, 3.233, 5.108], [0.946, 4.693, 7.11], [3.246, 2.698, 12.663], [5.653, 0.089, 10.666], [6.876, 3.673, 9.032], [5.668, 2.308, 6.633], [5.093, 0.203, 12.169], [1.222, 2.098, 10.372], [7.638, 4.477, 6.149], [7.76, 4.506, 10.112], [6.948, 2.112, 9.535], [7.037, 1.801, 5.894], [3.736, 7.984, 8.929], [9.906, 0.837, 12.129], [10.394, 10.28, 9.625], [4.227, 7.091, 6.522], [0.634, 2.072, 6.702], [2.06, 8.692, 7.004], [8.611, 8.159, 13.309], [3.343, 3.604, 16.716], [3.971, 5.756, 10.449], [6.345, 0.445, 13.13], [10.312, 2.164, 11.223], [1.35, 7.603, 11.735], [10.15, 5.696, 7.134], [8.738, 6.625, 12.8], [1.544, 3.213, 7.44], [5.978, 0.838, 9.281], [6.539, 0.26, 5.517], [0.088, 8.867, 8.836], [5.784, 6.479, 8.499], [7.687, 3.846, 7.648], [4.573, 2.698, 7.759], [5.124, 7.876, 12.488], [4.778, 6.966, 9.694], [0.469, 8.68, 7.254], [9.09, 5.178, 6.009], [5.613, 7.644, 10.947], [5.279, 3.87, 8.674], [4.214, 9.276, 12.386], [10.352, 9.984, 6.478], [2.318, 2.682, 11.371], [7.528, 8.431, 14.476], [9.738, 0.863, 8.609], [0.809, 6.08, 11.96], [5.798, 6.813, 6.892], [9.076, 5.504, 10.15], [4.536, 1.378, 8.715], [9.944, 0.983, 7.008], [3.575, 8.362, 7.34], [7.663, 5.688, 13.585], [6.461, 5.6, 6.063], [9.918, 9.399, 16.645], [6.073, 9.755, 6.733], [4.036, 1.319, 12.516], [9.519, 5.755, 8.627], [6.605, 8.215, 6.581], [3.15, 3.108, 7.099], [6.627, 10.364, 8.149], [1.504, 2.949, 9.027], [10.481, 7.232, 6.737], [4.693, 1.378, 23.074], [8.468, 1.31, 19.419], [1.191, 8.1, 24.464], [1.188, 9.354, 22.881], [2.783, 10.003, 14.579], [6.44, 5.515, 23.363], [2.763, 0.36, 21.161], [1.193, 6.628, 23.076], [6.439, 4.14, 24.834], [8.187, 9.356, 22.881], [9.94, 5.517, 23.364], [4.693, 2.848, 24.465], [5.488, 5.617, 15.525], [1.46, 1.992, 19.782], [3.54, 8.203, 18.336], [9.866, 5.237, 21.236], [8.19, 6.631, 23.074], [5.666, 1.163, 18.362], [5.066, 7.829, 19.635], [1.194, 4.102, 22.884], [6.368, 5.368, 21.206], [6.373, 0.157, 21.153], [9.661, 0.649, 17.773], [1.136, 9.373, 20.736], [10.203, 4.532, 17.677], [2.942, 1.7, 24.891], [2.94, 4.141, 24.842], [8.573, 9.377, 18.661], [8.169, 9.882, 20.626], [9.936, 1.702, 24.891], [2.943, 6.952, 24.892], [3.441, 2.626, 20.034], [7.666, 9.868, 15.165], [7.139, 2.553, 18.351], [6.11, 2.768, 20.265], [6.44, 9.392, 24.839], [8.191, 1.383, 23.065], [4.691, 6.63, 23.072], [4.811, 9.053, 16.802], [9.938, 0.266, 23.364], [1.886, 9.148, 12.947], [6.439, 6.949, 24.891], [9.941, 6.951, 24.89], [4.697, 9.355, 22.879], [4.688, 4.103, 22.883], [2.94, 0.266, 23.364], [2.989, 5.378, 21.22], [0.441, 2.496, 18.087], [1.19, 1.378, 23.081], [4.641, 4.196, 20.711], [4.692, 8.1, 24.463], [9.936, 10.451, 21.317], [2.941, 9.393, 24.833], [8.191, 2.85, 24.46], [4.672, 0.893, 20.275], [0.81, 0.187, 19.15], [8.191, 4.108, 22.878], [6.445, 1.699, 24.888], [8.19, 8.1, 24.465], [9.939, 4.143, 24.835], [6.443, 0.263, 23.363], [1.996, 8.809, 17.174], [3.575, 6.461, 17.335], [1.17, 6.177, 20.557], [8.882, 3.563, 20.921], [2.867, 1.048, 16.763], [1.191, 2.851, 24.468], [0.041, 2.612, 20.911], [2.942, 5.513, 23.368], [9.936, 9.393, 24.836], [8.586, 4.003, 18.974], [1.088, 4.962, 19.044], [0.794, 8.503, 14.447], [1.849, 2.573, 15.874], [6.511, 6.793, 19.869], [6.315, 3.814, 16.985], [4.266, 3.97, 12.511], [7.169, 3.087, 14.453], [4.605, 0.339, 16.954], [7.451, 6.825, 18.252], [2.476, 2.679, 14.101], [7.337, 1.17, 14.589], [7.549, 7.966, 20.75], [3.844, 10.214, 18.893], [7.209, 4.78, 15.236], [8.867, 1.156, 13.318], [10.214, 6.072, 13.156], [8.837, 7.892, 17.345], [6.118, 8.167, 13.704], [10.47, 7.808, 20.669], [5.1, 5.091, 18.962], [2.334, 7.862, 19.934], [4.594, 4.936, 17.077], [0.523, 1.075, 15.919], [8.705, 4.799, 16.265], [10.117, 6.669, 17.623], [5.64, 1.141, 15.601], [1.351, 9.733, 15.77], [7.85, 7.429, 15.725], [0.769, 4.031, 16.008]]}, "structure_after_r2SCAN": {"cell_angstrom": [10.5, 10.5, 30.0], "elements": "O O O O O O O O O O Si O O Si O Si O Si Si Si O O Si O Si Si O O O O O O O O O Si Si Si Si O O O O Si Si Si Si O O O O O O Si O Si Si Si O Si Si O O O Si O O O O O O O O O Hf O O Hf O O O O Hf Hf O Hf Hf O O O O O O O Hf Hf Hf O O O Hf O O O O Hf O O O O O Hf Hf O O O O Hf O O O Hf Hf O O Hf Hf O O O Hf O Hf O O Hf Hf O Hf O Hf O O O O Nb Nb O O O Nb O O Nb O O Ta O O Nb O O O O Ta O O O O Nb O O", "tags": "1111110101100110011011001100011111101000000011001010110101000101010000002122121222221111211211111221122111122212122222112121221122222111112122111111111111111111111111111111", "positions_angstrom": [[2.082, 5.066, 12.28], [3.99, 6.764, 12.817], [9.602, 10.23, 10.99], [1.427, 0.448, 9.882], [0.024, 5.072, 10.77], [8.371, 1.482, 16.499], [4.453, 9.65, 6.87], [1.055, 0.057, 12.652], [8.537, 1.467, 6.421], [8.598, 6.683, 11.089], [3.619, 5.396, 11.972], [7.376, 3.233, 5.108], [0.946, 4.693, 7.11], [3.474, 2.65, 12.615], [5.737, 0.066, 10.647], [6.876, 3.673, 9.032], [5.668, 2.308, 6.633], [5.347, 0.177, 12.2], [1.405, 2.033, 10.356], [7.638, 4.477, 6.149], [7.744, 4.505, 10.113], [6.951, 2.114, 9.516], [7.037, 1.801, 5.894], [3.736, 7.984, 8.929], [10.162, 0.747, 12.167], [10.439, 10.289, 9.603], [4.227, 7.091, 6.522], [0.634, 2.072, 6.702], [2.06, 8.692, 7.004], [8.597, 8.135, 13.215], [3.493, 3.419, 16.616], [3.941, 5.739, 10.408], [6.681, 0.19, 13.065], [10.588, 2.115, 11.337], [1.401, 7.465, 11.595], [10.15, 5.696, 7.134], [8.772, 6.608, 12.709], [1.544, 3.213, 7.44], [5.978, 0.838, 9.281], [6.539, 0.26, 5.517], [0.088, 8.867, 8.836], [5.784, 6.479, 8.499], [7.687, 3.846, 7.648], [4.573, 2.698, 7.759], [5.148, 7.847, 12.46], [4.769, 6.946, 9.681], [0.469, 8.68, 7.254], [9.09, 5.178, 6.009], [5.64, 7.56, 10.935], [5.279, 3.87, 8.674], [4.37, 9.306, 12.338], [10.352, 9.984, 6.478], [2.669, 2.457, 11.243], [7.538, 8.327, 14.417], [9.738, 0.863, 8.609], [0.81, 5.977, 11.891], [5.798, 6.813, 6.892], [9.075, 5.465, 10.13], [4.536, 1.378, 8.715], [9.944, 0.983, 7.008], [3.575, 8.362, 7.34], [7.712, 5.592, 13.4], [6.461, 5.6, 6.063], [10.124, 9.286, 16.439], [6.073, 9.755, 6.733], [4.498, 1.43, 12.652], [9.519, 5.755, 8.627], [6.605, 8.215, 6.581], [3.15, 3.108, 7.099], [6.627, 10.364, 8.149], [1.504, 2.949, 9.027], [10.481, 7.232, 6.737], [4.929, 1.286, 22.833], [8.676, 1.22, 19.172], [1.427, 8.007, 24.222], [1.424, 9.261, 22.639], [3.031, 9.776, 14.475], [6.676, 5.423, 23.122], [2.965, 0.294, 20.908], [1.429, 6.536, 22.835], [6.675, 4.048, 24.592], [8.423, 9.263, 22.64], [10.176, 5.424, 23.122], [4.928, 2.756, 24.224], [5.58, 5.422, 15.301], [1.716, 1.884, 19.52], [3.767, 8.063, 18.131], [10.101, 5.148, 21.0], [8.426, 6.539, 22.832], [5.849, 1.055, 18.142], [5.273, 7.676, 19.42], [1.43, 4.01, 22.642], [6.616, 5.236, 20.973], [6.609, 0.068, 20.911], [9.869, 0.515, 17.572], [1.358, 9.287, 20.499], [10.387, 4.482, 17.432], [3.178, 1.608, 24.65], [3.176, 4.049, 24.601], [8.772, 9.289, 18.434], [8.398, 9.78, 20.406], [10.172, 1.61, 24.65], [3.178, 6.86, 24.65], [3.679, 2.535, 19.806], [7.716, 9.697, 15.218], [7.313, 2.453, 18.186], [6.33, 2.667, 20.031], [6.676, 9.3, 24.598], [8.427, 1.291, 22.824], [4.927, 6.538, 22.831], [5.009, 8.916, 16.601], [10.174, 0.173, 23.123], [2.086, 8.93, 12.844], [6.675, 6.857, 24.649], [10.176, 6.859, 24.648], [4.933, 9.262, 22.637], [4.924, 4.011, 22.641], [3.176, 0.174, 23.122], [3.214, 5.277, 20.974], [0.727, 2.435, 17.818], [1.426, 1.286, 22.839], [4.844, 4.108, 20.49], [4.928, 8.007, 24.222], [10.168, 10.371, 21.073], [3.177, 9.3, 24.591], [8.426, 2.757, 24.218], [4.898, 0.787, 20.048], [1.006, 0.094, 18.889], [8.427, 4.015, 22.636], [6.681, 1.606, 24.647], [8.426, 8.008, 24.223], [10.175, 4.051, 24.594], [6.679, 0.171, 23.122], [2.154, 8.668, 17.062], [3.733, 6.314, 17.133], [1.394, 6.108, 20.326], [9.132, 3.486, 20.687], [2.991, 0.856, 16.57], [1.426, 2.759, 24.226], [0.293, 2.532, 20.618], [3.177, 5.421, 23.127], [10.172, 9.301, 24.595], [8.803, 3.902, 18.744], [1.274, 4.95, 18.784], [0.999, 8.354, 14.34], [1.959, 2.477, 15.765], [6.745, 6.677, 19.665], [6.499, 3.701, 16.797], [4.337, 4.042, 12.504], [7.297, 2.934, 14.23], [4.76, 0.203, 16.751], [7.71, 6.704, 18.078], [2.59, 2.562, 13.982], [7.592, 1.049, 14.585], [7.751, 7.88, 20.533], [4.054, 10.081, 18.69], [7.336, 4.616, 15.034], [9.169, 1.02, 13.408], [10.245, 6.072, 13.103], [9.011, 7.801, 17.093], [6.117, 7.984, 13.71], [10.676, 7.735, 20.417], [5.312, 4.984, 18.746], [2.57, 7.772, 19.749], [4.74, 4.788, 16.887], [0.678, 0.948, 15.746], [8.866, 4.634, 16.02], [10.3, 6.58, 17.315], [5.8, 1.039, 15.442], [1.581, 9.621, 15.647], [7.957, 7.237, 15.563], [0.949, 3.987, 15.773]]}, "run_times": ["melt and quench of 2 cells with the learned potential PET-MAD, 64 runs (172 atoms): 2,526 to 6,703 s each on 4 vCPUs (AMD EPYC, Intel Xeon).", "r²SCAN relaxation, 128 runs (172 atoms): 105 to 1,336 s each on 16 vCPUs (AMD EPYC, Intel Xeon).", "HSE06 single point, 4 runs (172 atoms): 536 to 884 s each on 16 vCPUs (AMD EPYC)."]}